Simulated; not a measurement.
{"series": "cyclo[CCHCHCHCH]*, on the clean faces of conductors", "what_changes": "the face", "about": "These values are gathered from the members' own records, and the series may have further members that aren't given here. A pair of members is compared in the methods that have both. The methods disagree on it if two put it in opposite orders, each by more than any stated margin, and it's otherwise too close to tell if one is within that margin. Signs are counted likewise. A percentage is null where the mean size is within the margin. Agreement between methods doesn't show that they're right.", "quantities": [{"quantity": "the energy of 5 CH4(g) → cyclo[CCHCHCHCH]* + 8 H2(g), in eV", "methods_and_checks": ["Plane-wave PAW DFT. rev-vdW-DF2 made the structures and vibrations, from starts that learned potentials proposed, and r²SCAN+rVV10, optB88-vdW and RPBE are single points on those structures. optB88-vdW is close kin to rev-vdW-DF2, so their agreement shows little, and RPBE has no dispersion, so it binds large fragments too weakly. A star marks what is adsorbed. Each fragment is alone in its cell on a clean face, where a film that grows is crowded and rough. Energies are electronic, with no zero-point energy unless they say so. Against 9 binding energies of H, O and small molecules on Ru, Rh and Ir, derived from measurements, the mean absolute error was 0.33 eV (29% of the mean size) in rev-vdW-DF2, 0.49 (43%) in r²SCAN+rVV10, 0.33 (29%) in optB88-vdW and 0.29 (25%) in RPBE. In rev-vdW-DF2, all of them were too strong. RPBE's error is mostly that of NH₃ and two alkanes, which it binds too weakly or not at all. In rev-vdW-DF2, 7 differences between them of over 0.2 eV (0.61 on average) were 25% off, and 100% had the right sign. So rev-vdW-DF2 missed our pass mark (0.2 eV and 25%, with differences under 50% off and 85% right in sign). Trends between faces are barely tested. No measured case had a halogen, a precursor or a large ligand, or was on Mo or a compound."], "members": [{"member": "Al₃Sc(111)", "rev-vdW-DF2": 4.89, "r²SCAN+rVV10": 5.65, "optB88-vdW": 4.85, "RPBE": 6.45}, {"member": "Al₃Ta(110)", "rev-vdW-DF2": 5.75, "r²SCAN+rVV10": 6.59, "optB88-vdW": 5.65, "RPBE": 6.94}, {"member": "Al₃Ti(110)", "rev-vdW-DF2": 5.83, "r²SCAN+rVV10": 6.61, "optB88-vdW": 5.73, "RPBE": 7.1}, {"member": "C49-TiSi₂(021)", "rev-vdW-DF2": 5.45, "r²SCAN+rVV10": 6.16, "optB88-vdW": 5.53, "RPBE": 7.26}, {"member": "C54-TiSi₂(111)", "note": "It moves an atom of the slab by 1.14 Å, so it doesn't simply lie on the face as that was cut.", "rev-vdW-DF2": 5.61, "r²SCAN+rVV10": 6.45, "optB88-vdW": 5.58, "RPBE": 7.21}, {"member": "C54-TiSi₂(131)", "rev-vdW-DF2": 4.18, "r²SCAN+rVV10": 4.93, "optB88-vdW": 4.17, "RPBE": 5.82}, {"member": "CoAl(110)", "rev-vdW-DF2": 5.58, "r²SCAN+rVV10": 6.3, "optB88-vdW": 5.6, "RPBE": 7.21}, {"member": "CoSi₂(110)", "rev-vdW-DF2": 5.53, "r²SCAN+rVV10": 6.15, "optB88-vdW": 5.53, "RPBE": 7.01}, {"member": "CoSi₂(111)", "rev-vdW-DF2": 5.64, "r²SCAN+rVV10": 6.26, "optB88-vdW": 5.64, "RPBE": 7.08}, {"member": "CsCl-type RuSi(110)", "rev-vdW-DF2": 5.68, "r²SCAN+rVV10": 6.42, "optB88-vdW": 5.68, "RPBE": 7.32}, {"member": "Cu(111)", "rev-vdW-DF2": 6.57, "r²SCAN+rVV10": 7.01, "optB88-vdW": 6.57, "RPBE": 8.24}, {"member": "HfN(100)", "rev-vdW-DF2": 4.76, "r²SCAN+rVV10": 5.09, "optB88-vdW": 4.54, "RPBE": 6.24}, {"member": "HfSi(210)", "rev-vdW-DF2": 4.66, "r²SCAN+rVV10": 5.39, "optB88-vdW": 4.68, "RPBE": 6.3}, {"member": "Ir(100)", "rev-vdW-DF2": 4.09, "r²SCAN+rVV10": 4.56, "optB88-vdW": 4.21, "RPBE": 5.93}, {"member": "Ir(111)", "rev-vdW-DF2": 4.77, "r²SCAN+rVV10": 5.23, "optB88-vdW": 4.94, "RPBE": 6.67}, {"member": "Ir(211)", "rev-vdW-DF2": 4.02, "r²SCAN+rVV10": 4.36, "optB88-vdW": 4.25, "RPBE": 6.07}, {"member": "IrAl(110)", "rev-vdW-DF2": 5.72, "r²SCAN+rVV10": 6.4, "optB88-vdW": 5.77, "RPBE": 7.21}, {"member": "IrSi(011)", "rev-vdW-DF2": 5.56, "r²SCAN+rVV10": 6.03, "optB88-vdW": 5.65, "RPBE": 7.01}, {"member": "MnP-type RhSi(011)", "rev-vdW-DF2": 5.58, "r²SCAN+rVV10": 6.21, "optB88-vdW": 5.54, "RPBE": 7.06}, {"member": "Mo(110)", "rev-vdW-DF2": 3.9, "r²SCAN+rVV10": 4.43, "optB88-vdW": 4.01, "RPBE": 5.64}, {"member": "Mo(111)", "rev-vdW-DF2": 4.13, "r²SCAN+rVV10": 4.7, "optB88-vdW": 4.19, "RPBE": 5.73}, {"member": "Mo(321)", "rev-vdW-DF2": 3.59, "r²SCAN+rVV10": 4.08, "optB88-vdW": 3.63, "RPBE": 5.07}, {"member": "Mo₃Si(110)", "rev-vdW-DF2": 5.27, "r²SCAN+rVV10": 6.07, "optB88-vdW": 5.26, "RPBE": 6.8}, {"member": "Mo₅Si₃(110)", "rev-vdW-DF2": 5.41, "r²SCAN+rVV10": 6.08, "optB88-vdW": 5.39, "RPBE": 6.85}, {"member": "NbSi₂(10-12)", "note": "It moves an atom of the slab by 1.01 Å, so it doesn't simply lie on the face as that was cut.", "rev-vdW-DF2": 5.04, "r²SCAN+rVV10": 5.62, "optB88-vdW": 5.06, "RPBE": 6.61}, {"member": "Ni(111)", "rev-vdW-DF2": 5.38, "r²SCAN+rVV10": 6.06, "optB88-vdW": 5.46, "RPBE": 7.23}, {"member": "NiAl(100)", "rev-vdW-DF2": 4.47, "r²SCAN+rVV10": 5.07, "optB88-vdW": 4.42, "RPBE": 5.93}, {"member": "NiAl(110)", "rev-vdW-DF2": 6.0, "r²SCAN+rVV10": 6.66, "optB88-vdW": 6.01, "RPBE": 7.61}, {"member": "NiSi(010)", "rev-vdW-DF2": 4.95, "r²SCAN+rVV10": 5.47, "optB88-vdW": 4.95, "RPBE": 6.47}, {"member": "NiSi(111)", "rev-vdW-DF2": 5.24, "r²SCAN+rVV10": 5.8, "optB88-vdW": 5.22, "RPBE": 6.6}, {"member": "NiSi₂(111)", "rev-vdW-DF2": 5.55, "r²SCAN+rVV10": 6.2, "optB88-vdW": 5.52, "RPBE": 6.99}, {"member": "Ni₂Al₃(10-11)", "rev-vdW-DF2": 4.78, "r²SCAN+rVV10": 5.51, "optB88-vdW": 4.68, "RPBE": 6.07}, {"member": "Pt(111)", "rev-vdW-DF2": 5.16, "r²SCAN+rVV10": 5.53, "optB88-vdW": 5.31, "RPBE": 7.11}, {"member": "PtSi(011)", "rev-vdW-DF2": 5.34, "r²SCAN+rVV10": 5.89, "optB88-vdW": 5.28, "RPBE": 6.54}, {"member": "Rh(100)", "rev-vdW-DF2": 4.5, "r²SCAN+rVV10": 4.98, "optB88-vdW": 4.57, "RPBE": 6.34}, {"member": "Rh(111)", "rev-vdW-DF2": 4.81, "r²SCAN+rVV10": 5.31, "optB88-vdW": 4.9, "RPBE": 6.66}, {"member": "Rh(211)", "rev-vdW-DF2": 4.16, "r²SCAN+rVV10": 4.54, "optB88-vdW": 4.32, "RPBE": 6.22}, {"member": "RhAl(110)", "rev-vdW-DF2": 5.82, "r²SCAN+rVV10": 6.56, "optB88-vdW": 5.81, "RPBE": 7.43}, {"member": "Ru(0001)", "rev-vdW-DF2": 4.5, "r²SCAN+rVV10": 5.04, "optB88-vdW": 4.64, "RPBE": 6.38}, {"member": "Ru(10-11)", "rev-vdW-DF2": 3.95, "r²SCAN+rVV10": 4.46, "optB88-vdW": 4.13, "RPBE": 5.91}, {"member": "Ru(10-15)", "rev-vdW-DF2": 3.63, "r²SCAN+rVV10": 4.06, "optB88-vdW": 3.82, "RPBE": 5.66}, {"member": "RuAl(100)", "rev-vdW-DF2": 5.32, "r²SCAN+rVV10": 6.23, "optB88-vdW": 5.23, "RPBE": 6.59}, {"member": "RuAl(110)", "rev-vdW-DF2": 4.89, "r²SCAN+rVV10": 5.41, "optB88-vdW": 5.03, "RPBE": 6.48}, {"member": "ScSi(010)", "rev-vdW-DF2": 4.79, "r²SCAN+rVV10": 5.5, "optB88-vdW": 4.66, "RPBE": 6.09}, {"member": "TaSi₂(10-12)", "rev-vdW-DF2": 5.28, "r²SCAN+rVV10": 5.96, "optB88-vdW": 5.26, "RPBE": 6.72}, {"member": "TiN(100)", "rev-vdW-DF2": 6.19, "r²SCAN+rVV10": 6.68, "optB88-vdW": 6.02, "RPBE": 7.73}, {"member": "TiSi(210)", "rev-vdW-DF2": 4.79, "r²SCAN+rVV10": 5.58, "optB88-vdW": 4.8, "RPBE": 6.47}, {"member": "Ti₅Si₃(0001)", "note": "It has no spin in r²SCAN+rVV10, which would make the slab a stronger magnet. Its energy includes rev-vdW-DF2's change with spin less the clean slab's, of -0.02 eV. It had the program's warning on its electronic state: unconfirmed state.", "rev-vdW-DF2": 4.15, "r²SCAN+rVV10": 4.87, "optB88-vdW": 4.26, "RPBE": 5.99}, {"member": "W(110)", "rev-vdW-DF2": 3.96, "r²SCAN+rVV10": 4.36, "optB88-vdW": 4.13, "RPBE": 5.69}, {"member": "ZrSi₂(021)", "rev-vdW-DF2": 5.02, "r²SCAN+rVV10": 5.79, "optB88-vdW": 5.01, "RPBE": 6.58}, {"member": "hexagonal MoSi₂(10-11)", "rev-vdW-DF2": 5.2, "r²SCAN+rVV10": 5.86, "optB88-vdW": 5.19, "RPBE": 6.74}, {"member": "tetragonal MoSi₂(110)", "rev-vdW-DF2": 5.03, "r²SCAN+rVV10": 5.79, "optB88-vdW": 5.1, "RPBE": 6.75}, {"member": "tetragonal MoSi₂(112)", "rev-vdW-DF2": 5.39, "r²SCAN+rVV10": 6.11, "optB88-vdW": 5.4, "RPBE": 6.9}, {"member": "β-Mo₂N(001)", "rev-vdW-DF2": 4.13, "r²SCAN+rVV10": 4.75, "optB88-vdW": 4.17, "RPBE": 6.01}, {"member": "γ-TiAl(110)", "rev-vdW-DF2": 5.81, "r²SCAN+rVV10": 6.64, "optB88-vdW": 5.81, "RPBE": 7.45}, {"member": "δ-Ni₂Si(100)", "rev-vdW-DF2": 5.41, "r²SCAN+rVV10": 5.96, "optB88-vdW": 5.52, "RPBE": 6.96}, {"member": "ε-TaN(10-11)", "rev-vdW-DF2": 3.84, "r²SCAN+rVV10": 4.33, "optB88-vdW": 3.8, "RPBE": 5.55}, {"member": "η₂-CuAl(001)", "rev-vdW-DF2": 5.09, "r²SCAN+rVV10": 5.9, "optB88-vdW": 4.94, "RPBE": 6.44}, {"member": "θ-CuAl₂(001)", "rev-vdW-DF2": 5.09, "r²SCAN+rVV10": 5.7, "optB88-vdW": 5.01, "RPBE": 6.37}, {"member": "θ-CuAl₂(101)", "rev-vdW-DF2": 5.74, "r²SCAN+rVV10": 6.46, "optB88-vdW": 5.65, "RPBE": 7.06}], "agreement": {"margin": 0.05, "all methods but RPBE": {"on_each_member's_sign": {"agree": 60, "disagree": 0}, "on_each_pair's_order": {"agree": 1551, "disagree": 69, "too_close_to_tell": 150}}, "all methods": {"on_each_member's_sign": {"agree": 60, "disagree": 0}, "on_each_pair's_order": {"agree": 1456, "disagree": 167, "too_close_to_tell": 147}}, "r²SCAN+rVV10 against rev-vdW-DF2": {"on_each_member's_sign": {"agree": 60, "disagree": 0}, "on_each_pair's_order": {"agree": 1609, "disagree": 32, "too_close_to_tell": 129}, "mean_difference": 0.621, "mean_absolute_difference_as_percent_of_the_mean_size": 12.4, "mean_absolute_difference_in_changes_between_members_as_percent_of_their_mean_size": 20.7}, "optB88-vdW against rev-vdW-DF2": {"on_each_member's_sign": {"agree": 60, "disagree": 0}, "on_each_pair's_order": {"agree": 1620, "disagree": 13, "too_close_to_tell": 137}, "mean_difference": 0.0185, "mean_absolute_difference_as_percent_of_the_mean_size": 1.5, "mean_absolute_difference_in_changes_between_members_as_percent_of_their_mean_size": 13.7}, "RPBE against rev-vdW-DF2": {"on_each_member's_sign": {"agree": 60, "disagree": 0}, "on_each_pair's_order": {"agree": 1524, "disagree": 104, "too_close_to_tell": 142}, "mean_difference": 1.6, "mean_absolute_difference_as_percent_of_the_mean_size": 31.9, "mean_absolute_difference_in_changes_between_members_as_percent_of_their_mean_size": 31.7}}}]}